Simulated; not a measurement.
{"formula": "AgTaS3", "space_group": "P2_1/m", "property": "orbital make-up of the electronic states", "method": {"name": "r²SCAN+rVV10, with Löwdin's projections of the states", "program": "our DFT code", "known_error": "In our tests on 61 crystals, our DFT code and VASP agreed within 0.05 eV on a centre and 1 point on a share nine times in ten, but another choice of orbitals often changes a share by 10 to 60% of itself, and typically moves a centre by 0.1 eV, or by 0.3 for an early metal's d and 0.7 for a metal's p."}, "notes": ["Our DFT code projects the states on free atoms' orbitals, made orthogonal by Löwdin's method, and our own script averages over energy, so counts and shares are approximate.", "A shell's centre is the mean energy of the middle 80% of its filled states, over all its element's atoms, and its marks are the means around their 10% and 90% points. Its count includes its share of the bonds, so a formally empty shell has one too.", "Energies are from the valence-band top, and states are counted down to −12 eV, or −17 for Ta 5d and S 3p. A shell may have gaps between its marks, so its centre is a mean and needn't be a level. Weight in a distant band can pull a mark far out, and the centre too.", "The shares of the highest filled and the lowest empty state are means over any states that are degenerate with them. Those within 0.3 eV can differ, since a flatter band nearby can outweigh that state.", "The rest of the states lies in shells that aren't named, such as most elements' outer s, or in no orbital, as between the atoms. Most metals' empty p shells aren't projected on, so their neighbours' counts and shares take in part of that weight.", "These states are calculated without spin–orbit coupling, which would split Ta 5d.", "The remaining notes are on the crystal's structure and ground state.", "r²SCAN+rVV10 puts Cu's and Ag's filled d levels too high, so such a compound's gap is typically 0.6 to 1.1 eV too narrow, and can close."], "values": {"filled_shells": {"Ag 4d": {"electrons_per_atom": 9.8, "centre_eV": -3.92, "lower_mark_eV": -5.1, "upper_mark_eV": -2.5}, "Ta 5d": {"electrons_per_atom": 3.6, "centre_eV": null, "lower_mark_eV": null, "upper_mark_eV": -1.5}, "S 3p": {"electrons_per_atom": 4.5, "centre_eV": -3.28, "lower_mark_eV": -6.0, "upper_mark_eV": -0.9}}, "shares_within_0.3_eV_of_the_valence_band_top_percent": {"S 3p": 72, "Ag 4d": 13, "Ta 5d": 10, "the rest": 6}, "shares_within_0.3_eV_of_the_conduction_band_bottom_percent": {"Ta 5d": 51, "S 3p": 32, "Ag 4d": 2, "the rest": 15}, "shares_of_the_highest_filled_state_percent": {"S 3p": 93, "Ag 4d": 4, "Ta 5d": 1, "the rest": 2}, "shares_of_the_lowest_empty_state_percent": {"Ta 5d": 55, "S 3p": 28, "Ag 4d": 1, "the rest": 17}}, "structure": {"cell": {"a": 7.079, "b": 3.269, "c": 8.549, "beta": 102.12}, "sites": [["Ag", "2e", 0.0254, 0.25, 0.1618], ["Ta", "2e", 0.4052, 0.25, 0.7669], ["S", "2e", 0.3644, 0.25, 0.3], ["S", "2e", 0.6771, 0.25, 0.0321], ["S", "2e", 0.811, 0.25, 0.3915]], "relaxed_in": "r²SCAN+rVV10", "starting_structure": "a calculated one from the Alexandria database"}, "ground_state": {"method": "r²SCAN+rVV10", "program": "our DFT code", "energy_above_hull_meV_per_atom": 54, "magnetic_order": "none"}, "notes_on_the_results": {"notes": ["Part of Ta 5d lies far down, among the s bands, which pull its lower mark down to −10.9 eV, and can pull its centre too, which comes out at −4.11 eV, so neither is given as a value.", "The remaining notes are on the crystal's structure and ground state.", "The crystal's relaxation began in space group P-1 with 10 atoms in the primitive cell, and ended within 0.03 Å of the higher symmetry of space group P2_1/m.", "The crystal lies 54 meV per atom above another structure of this formula, a measured one (COD 1509528) in space group Cmcm."]}, "run_times": {"this_property": ["Our DFT code, r²SCAN+rVV10 single point with density of states (10 atoms, 180 k-points, 952-point k-mesh for the density of states): 59 s on 16 vCPUs (Intel Xeon)."]}}